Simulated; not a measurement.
{"formula": "CaSiO3", "space_group": "P-1", "property": "elastic stiffness", "method": {"name": "r²SCAN, from the stresses under strains of about 1% with the atoms relaxed, at 0 K", "program": "dft", "known_error": "In our tests of r²SCAN on semiconductors and insulators without moments, the bulk modulus was typically 6% from the measured one (167 crystals), and the shear modulus 4%, mostly too high (57)."}, "notes": ["The constants are the independent ones, in Voigt's notation, with x along a and y in the plane of a and b.", "The first three moduli are a polycrystal's, as Hill's means of Reuss's and Voigt's bounds, and they give the sound speeds and the Debye temperature. The hydrostatic bulk modulus is a single crystal's, in the limit of zero pressure. The minimum conductivity is Cahill's estimate of what vibrations alone would carry in the same solid fully disordered, at high temperature, and isn't the crystal's.", "An elastically stable crystal can still have unstable vibrations.", "The remaining notes are on the crystal's structure and ground state.", "A real form can lie above another if it is made at high pressure or temperature. DFT can also misrank two forms, as r²SCAN puts rutile above anatase, and hcp Co above bcc.", "The gap in r²SCAN is typically 20 to 30% too narrow, by our tests."], "values": {"bulk_modulus_GPa": 82.7, "shear_modulus_GPa": 43.0, "young_modulus_GPa": 110, "poisson_ratio": 0.28, "elastically_stable": true, "elastic_constants_GPa": {"C11": 145, "C12": 47.7, "C13": 47.8, "C22": 165, "C23": 42.9, "C33": 184, "C44": 29.8, "C55": 33.9, "C66": 52.0, "C14": -3.5, "C15": 5.0, "C16": -13.1, "C24": -2.2, "C25": 2.7, "C26": -12.7, "C34": -14.2, "C35": 15.9, "C36": -4.9, "C45": 5.7, "C46": -4.4, "C56": -10.2}, "density_g_per_cm3": 3.08, "hydrostatic_bulk_modulus_GPa": 79.8, "bulk_modulus_bounds_GPa": [79.8, 85.7], "shear_modulus_bounds_GPa": [39.2, 46.9], "universal_anisotropy_index": 1.1, "bulk_over_shear_modulus": 1.92, "young_moduli_along_x_y_z_GPa": [122, 143, 150], "linear_compressibilities_along_x_y_z_per_TPa": [4.71, 3.98, 3.84], "longitudinal_sound_speed_km_per_s": 6.75, "transverse_sound_speed_km_per_s": 3.74, "mean_sound_speed_km_per_s": 4.16, "debye_temperature_K": 534, "minimum_lattice_thermal_conductivity_W_per_m_K": 1.5}, "measured": ["Measured: Debye temperature 594 K (wollastonite, from elastic constants).", "Measured on CaSiO3 (cubic perovskite, Pm-3m): bulk modulus 236 GPa (300 K, isothermal, compression).", "Measured on CaSiO3 (perovskite, Pm-3m): bulk modulus 246 GPa (third-order Birch-Murnaghan fit, X-ray diffraction compression).", "Measured: density 2.915 g/cm³ (wollastonite, triclinic).", "Measured: density 2.92 g/cm³ (β (wollastonite)).", "Measured: density 2.9 g/cm³ (wollastonite, specific gravity).", "Measured: longitudinal speed of sound 7.48 km/s (wollastonite).", "Measured: transverse speed of sound 4.26 km/s (wollastonite)."], "structure": {"cell": {"a": 6.653, "b": 6.696, "c": 9.276, "alpha": 69.73, "beta": 83.48, "gamma": 75.99}, "sites": [["Ca", "2i", 0.0741, 0.4214, 0.3354], ["Ca", "2i", 0.238, 0.2554, 0.0005], ["Ca", "2i", 0.41, 0.7677, 0.3524], ["Si", "2i", 0.0428, 0.0219, 0.6988], ["Si", "2i", 0.2704, 0.7736, 0.9845], ["Si", "2i", 0.3927, 0.661, 0.7062], ["O", "2i", 0.0431, 0.7305, 0.4035], ["O", "2i", 0.1281, 0.6001, 0.0603], ["O", "2i", 0.1364, 0.0044, 0.8628], ["O", "2i", 0.1399, 0.1106, 0.264], ["O", "2i", 0.2449, 0.9012, 0.6135], ["O", "2i", 0.2677, 0.471, 0.7431], ["O", "2i", 0.386, 0.8432, 0.0946], ["O", "2i", 0.4127, 0.3831, 0.4058], ["O", "2i", 0.4534, 0.6898, 0.8648]], "relaxed_in": "r²SCAN", "starting_structure": "a measured one from the Crystallography Open Database"}, "ground_state": {"method": "r²SCAN", "program": "dft", "energy_above_hull_meV_per_atom": 14, "magnetic_order": "none"}, "notes_on_the_results": {"notes": ["The remaining notes are on the crystal's structure and ground state.", "The crystal lies 14 meV per atom above another structure of this formula, a measured one (COD 9005777) in space group P-1 too but with its atoms arranged differently."]}, "run_times": {"this_property": ["r²SCAN relaxation in a fixed cell for the elastic constants, 10 runs (30 atoms, 60 k-points): from 38 s (6 steps) to 2.2 min (8 steps) on 16 vCPUs, summing to 11 min.", "r²SCAN relaxation in a fixed cell for the elastic constants, 3 runs (30 atoms, 60 k-points): from 2.4 min (7 steps) to 6.3 min (8 steps) on 4 vCPUs, summing to 14 min.", "Together these used 3.9 vCPU-hours."]}}